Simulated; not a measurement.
{"formula": "AgCuAl2Te4", "space_group": "I-4", "property": "spin–orbit splittings at the band edges", "method": {"name": "r²SCAN with spin–orbit coupling", "program": "dft", "known_error": "In our tests on 11 semiconductors with no atom heavier than tellurium, r²SCAN's split-off energies were typically 5% under the measured ones (in Carrier and Wei, arXiv:cond-mat/0403409), while its gaps are usually too narrow, and its spin splittings have had only one test against measurement (Sakano et al., arXiv:1205.3005)."}, "notes": ["The bands, and so the gap, were made self-consistent with spin–orbit coupling, with no atom moved.", "Coordinates of k are in the reciprocal axes of the conventional cell.", "The remaining notes are on the crystal's structure and ground state.", "r²SCAN+rVV10 puts Cu's and Ag's filled d levels too high, so such a compound's gap is typically 0.6 to 1.1 eV too narrow, and can close.", "With spin–orbit coupling a gap in r²SCAN+rVV10 is usually too narrow, so it needn't be nearer the real one than the gap without."], "structure": {"cell": {"a": 6.161, "c": 12.047}, "sites": [["Ag", "2a", 0, 0, 0], ["Cu", "2c", 0, 0.5, 0.25], ["Al", "2b", 0, 0, 0.5], ["Al", "2d", 0, 0.5, 0.75], ["Te", "8g", 0.2372, 0.2445, 0.3693]], "relaxed_in": "r²SCAN+rVV10", "starting_structure": "a calculated one from the Open Quantum Materials Database"}, "values": {"r²SCAN_gap_without_the_coupling_eV": 1.62, "r²SCAN_gap_with_the_coupling_eV": 1.47, "valence_top_at": "near k = (0.01, 0, 0)", "conduction_bottom_at": "Γ", "valence_split_off_energy_eV": 0.52, "valence_spin_splitting_meV": 5, "valence_spin_splitting_coefficient_α_eV_Å": 0.23, "conduction_spin_splitting_meV": 0, "conduction_spin_splitting_coefficient_α_eV_Å": "under 0.05"}, "ground_state": {"method": "r²SCAN+rVV10", "program": "dft", "energy_above_hull_meV_per_atom": 7, "magnetic_order": "none"}, "notes_on_the_results": {"notes": ["Without the coupling, the valence edge at Γ has three levels within 105 meV. With it, the second pair of levels there lies 68 meV lower than the first, and the third 559 meV lower. That fits one threefold level which the crystal field has split, with a split-off energy of 518 meV, though the levels' orbitals weren't examined.", "Without the coupling, the conduction edge isn't a threefold level that lies clear of the other bands, so it gets no split-off energy.", "Spins at the valence edge: the band's two branches lie 5.0 meV apart. The edge lies 0.011 Å⁻¹ from Γ, where time reversal makes them meet, and 1.4 meV higher than the band there. Near Γ they part by 2αk, with a linear coefficient α of 0.23 eV Å across [0 0 1] and next to nothing along it. The spins turn the opposite way to k as k goes round the point, in Dresselhaus's pattern. Their component along any one axis makes up at most 50% of their squared length, with each direction of k weighted by its splitting squared.", "Spins at the conduction edge: the band's two branches lie within 1 meV of each other. Near Γ they have no splitting that is linear in k, or one with a coefficient under 0.05 eV Å."]}, "run_times": {"this_property": ["r²SCAN single point, 2 runs (8 atoms): 13 s (36 k-points) and 14 s (200 k-points) on 4 vCPUs.", "r²SCAN single point with band energies, 2 runs (8 atoms, 36 k-points): 11 s (bands at 18 k-points) and 41 s (bands at 62 k-points) on 4 vCPUs.", "r²SCAN+SOC single point with band energies (8 atoms, 36 k-points, with a search for the band edges): 50 s on 16 vCPUs (AMD EPYC).", "Together these used 19 vCPU-minutes."]}}